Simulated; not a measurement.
{"formula": "ScTaVO6", "space_group": "P4_2nm", "property": "dielectric response", "method": {"name": "r²SCAN+U (U = 1 eV on V) finite displacements for the vibrations and the Born charges, by forces and Berry phases, and HSE06 perturbation theory for the electronic permittivity, at 0 K, in its magnetic order", "program": "dft", "known_error": "In our tests of this method on magnetic insulators in which HSE06 gave a value, most of them with a U, the electronic permittivity was typically 5% from the measured one (12 crystals, whose mean errors reached 10%), and the static one typically 7% (15, many measured at room temperature, whose mean errors reached 21%)."}, "notes": ["Perturbation theory here doesn't take r²SCAN with spin, so the electronic permittivity is HSE06's, on the same structure.", "The indices and the reflectance, at normal incidence, hold well below the gap and above the vibrations, and the polarisability is by Clausius and Mossotti's relation. A single permittivity is a mean over directions, and the single index and the reflectance follow from the mean electronic permittivity. The principal indices are listed lowest first, and the birefringence is their spread.", "Tensors have x along a and y in the plane of a and b, and a Born tensor is that of the atom at its site's listed position, with a row for each direction of the field. An element's sites are numbered in the structure's order.", "The listed frequencies are harmonic, at Γ and transverse, with each degenerate set given once, and a negative one is imaginary. Stability away from Γ wasn't calculated.", "The values leave out spin–orbit coupling.", "The remaining notes are on the crystal's structure and ground state.", "r²SCAN+U can choose the wrong magnetic order, or give one to a crystal that really has none.", "A U can give moments to a compound with one d electron that really has none, as it does the metal SrVO₃, and VO₂, whose ions really pair."], "caution": "Some of these results are doubtful; see the notes after them.", "structure": {"cell": {"a": 4.66, "c": 9.236}, "sites": [["Sc", "2a", 0, 0, 0], ["Ta", "2a", 0, 0, 0.3382], ["V", "2a", 0, 0, 0.6698], ["O", "4c", 0.1871, 0.1871, 0.5052], ["O", "4c", 0.201, 0.201, 0.8274], ["O", "4c", 0.2107, 0.2107, 0.1803]], "relaxed_in": "r²SCAN+U (U = 1 eV on V)", "starting_structure": "a calculated one from the Alexandria database"}, "values": {"static_permittivity": null, "electronic_permittivity": 5.33, "ionic_permittivity": null, "refractive_index": 2.31, "principal_refractive_indices": [2.294, 2.294, 2.338], "birefringence": 0.044, "reflectance_below_the_gap": 0.156, "electronic_polarisability_Å3_per_formula_unit": 14.1, "static_permittivity_tensor": null, "electronic_permittivity_tensor": [[5.26, 0, 0], [0, 5.26, 0], [0, 0, 5.47]], "born_charges_e": [{"site": "Sc", "mean": 4.53, "tensor": [[4.49, -0.42, 0], [-0.42, 4.49, 0], [0, 0, 4.62]]}, {"site": "Ta", "mean": 7.67, "tensor": [[7.49, -0.67, 0], [-0.67, 7.49, 0], [0, 0, 8.02]]}, {"site": "V", "mean": 6.19, "tensor": [[6.18, -1.56, 0], [-1.56, 6.18, 0], [0, 0, 6.2]]}, {"site": "O1", "mean": -2.94, "tensor": [[-2.49, -1.09, -0.09], [-1.09, -2.49, -0.09], [0.05, 0.05, -3.84]]}, {"site": "O2", "mean": -3.02, "tensor": [[-3.2, -1.75, -0.31], [-1.75, -3.2, -0.31], [-0.45, -0.45, -2.67]]}, {"site": "O3", "mean": -3.23, "tensor": [[-3.39, -2.08, 0.71], [-2.08, -3.39, 0.71], [0.54, 0.54, -2.91]]}], "infrared_active_frequencies_cm-1": [-86, 96, 178, 231, 240, 259, 282, 300, 309, 351, 365, 396, 421, 447, 482, 484, 499, 525, 560, 594, 709, 807], "permittivity_that_each_adds": null, "other_optical_frequencies_cm-1": [114, 135, 212, 220, 257, 324, 347, 403, 422, 431, 514, 587, 686, 711, 840], "highest_polar_longitudinal_frequency_cm-1": 838}, "ground_state": {"method": "r²SCAN+U", "program": "dft", "energy_above_hull_meV_per_atom": 50, "magnetic_order": "ferromagnetic"}, "notes_on_the_results": {"notes": ["The static permittivity is too unsure to count as a result. A vibration at Γ is imaginary, at 86i cm⁻¹, so in r²SCAN+U the crystal would distort, unless zero-point motion or heat holds it. The ions' response holds only at a minimum. Moving the atoms along the vibration at 86i cm⁻¹ would lower the space group to Cm or Pc, or further, depending on how its components are combined. From the electrons and the real vibrations alone, the static permittivity would be 64.8 in the plane of a and b and 45.8 along c, with a mean of 58.4. That leaves out a polar vibration that came out imaginary or at zero, so a real crystal's value may be far higher for a field along that vibration's dipole.", "The lowest optical vibration's kinetic energy is 36% Ta, 31% O and 31% V, and the highest one's 98% O.", "By site, the lowest vibration's kinetic energy is 36% Ta, 31% V, 13% O3 and 10% O2.", "Where the gap without exact exchange is narrow or closed, as it is here, HSE06's electronic permittivity can be far off.", "For comparison, the crystal was relaxed again and calculated wholly in PBEsol, with a U of 2.4 eV on V. Its volume there is 0.6% smaller. Its gap on the k-mesh is then 1.17 eV. That gives a mean electronic permittivity of 6.73 and no firm static one, with the lowest vibration at 56i cm⁻¹. That relaxation, and any run in PBEsol with phonons or Berry phases, count in this record's times, but not in its values."]}, "run_times": {"this_property": ["r²SCAN+U finite-difference Γ-point phonons with their ground state (18 atoms, 128 k-points, spin-polarised): 4.3 min on 16 vCPUs (AMD EPYC).", "r²SCAN+U single point with Berry-phase polarisation, 22 runs (18 atoms, 256 k-points, spin-polarised): 14 s to 1.9 min each on 16 vCPUs, summing to 16 min.", "HSE06 single point (18 atoms, 75 k-points, spin-polarised): 3.2 min on 16 vCPUs (AMD EPYC).", "HSE06 DFPT permittivity and Born charges with their ground state (18 atoms, 75 k-points, further k-points of its own for the field's response, spin-polarised): 3.9 min on 32 vCPUs (AMD EPYC).", "PBEsol+U single point, 5 runs (18 atoms, spin-polarised): from 7 s (32 k-points, light settings) to 22 s (192 k-points) on 4 vCPUs (AMD EPYC), summing to 64 s.", "PBEsol+U search for the lowest filling of the orbitals, 2 runs (18 atoms, 18 k-points, spin-polarised, light settings): 7 to 28 s each on 4 vCPUs (AMD EPYC).", "PBEsol+U relaxation (18 atoms, 75 k-points, spin-polarised, 6 steps): 29 s on 4 vCPUs (AMD EPYC).", "PBEsol+U single point with band energies, 2 runs (18 atoms, 192 k-points, spin-polarised): 13 s (bands at 29 k-points) and 18 s (bands at 60 k-points) on 16 vCPUs (AMD EPYC).", "PBEsol+U single point with band energies (18 atoms, 192 k-points, bands at 27 k-points, spin-polarised): 41 s on 4 vCPUs (AMD EPYC).", "PBEsol+U DFPT Γ-point phonons, permittivity and Born charges with their ground state (18 atoms, 128 k-points, further k-points of its own for the field's response, spin-polarised): 3.1 min on 16 vCPUs (Intel Xeon).", "Together these used 9.6 vCPU-hours."]}}